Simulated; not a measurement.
{"formula": "EuF3", "space_group": "Pnma", "property": "relaxed structure and ground state", "method": {"name": "PBE", "program": "dft", "in_general": "The crystal is relaxed with density functional theory in a plane-wave PAW code, using PBE, a GGA functional, with spin. DFT starts from a learned potential's guess (PET-MAD or PET-OMat) where that lies near the starting structure, and from the starting structure too where the guess goes far. A few collinear magnetic orders are tried wherever a moment survives, and the relaxation keeps the starting symmetry unless such an order lowers it. All this is at 0 K, for perfectly ordered crystals, without zero-point energy, spin–orbit coupling, a Hubbard U or long-range dispersion forces.", "caveats": ["The ground state's runs didn't search the filling of the open d or f shell, so a state of lower energy, perhaps with a gap, may have been missed."]}, "caution": "Some of these results are doubtful; see the notes after them.", "structure": {"cell": {"a": 6.674, "b": 7.106, "c": 4.456}, "sites": [["Eu", "4c", 0.1334, 0.25, 0.0611], ["F", "4c", 0.4808, 0.25, 0.9213], ["F", "8d", 0.1637, 0.5651, 0.8889]], "relaxed_in": "PBE", "starting_structure": "a measured one from the Crystallography Open Database", "before_relaxation": {"space_group": "Pnma", "cell": {"a": 6.616, "b": 7.013, "c": 4.392}, "sites": [["Eu", "4c", 0.135, 0.25, 0.063], ["F", "4c", 0.478, 0.25, 0.924], ["F", "8d", 0.171, 0.565, 0.893]]}}, "values": {"volume_Å3_per_atom": 13.21, "density_g_per_cm3": 6.57, "formation_energy_eV_per_atom": -3.605, "band_gap_eV": 0.0, "magnetic_order": "ferromagnetic", "net_spin_moment_μB_per_formula_unit": 6.0, "largest_atomic_spin_moment_μB": 5.94}, "measured": ["Measured at an unlisted temperature: a = 6.616 Å, b = 7.013 Å and c = 4.392 Å (Journal of Alloys and Compounds 347, 1, 2002; COD 1532444). The relaxed volume is 3.7% larger. In the measured cell, the relaxed fractional coordinates put every atom within 0.06 Å of its measured place."], "notes_on_the_results": {"notes": ["Relaxed EuF₃: space group Pnma, 16 atoms in the primitive cell, 13.21 Å³ per atom, 6.57 g/cm³", "Neighbours: Eu has 9 F at 2.38 to 2.52 Å. F1 has 3 Eu (1 at 2.38, 1 at 2.40 and 1 at 2.52 Å). F2 has 3 Eu (1 at 2.38 and 2 at 2.39 Å). The shortest Eu–Eu distance is 3.74 Å.", "Formation energy: −3.605 eV per atom, from bcc Eu (space group Im-3m, antiferromagnetic in PBE) and F₂ molecules.", "A moment of about 6 μB marks Eu as trivalent, or nearly so. The real trivalent ion has no moment in its ground state, since its orbital moment, which is left out here, cancels its spin. PBE also puts its one empty majority-spin 4f level at or just above the Fermi level, which closes any real gap or makes it far too narrow.", "Magnetism: ferromagnetic, with a net moment of 6.00 μB per formula unit (μ₀M = 1.324 T). The moments within atomic spheres, whose radii are about 0.4 of each atom's shortest bond and so grow with it, are Eu 5.94, F2 −0.03 μB.", "This is the lowest state found from 13 collinear starts. On the structure relaxed from parallel spins, rougher runs with fewer k-points give the states these energies in meV per Eu, by the share of Eu–Eu pairs that are opposed: parallel, 0; half at 3.74 Å, 1/4 at 4.01 Å, half at 4.34 Å, none at 4.46 Å and 1/4 at 4.47 Å, +11.6; all at 3.74 Å, all at 4.01 Å, all at 4.34 Å, none at 4.46 Å and none at 4.47 Å, +15.5; none at 3.74 Å, half at 4.01 Å, none at 4.34 Å, none at 4.46 Å and half at 4.47 Å, +17.9. With the full k-points, and relaxed only where that promised a gain, the best other state of short period lies 15.5 meV per Eu higher. An order that turns over less often, as with two layers up and two down, or unevenly, as with one spin in four, lies closer to parallel spins, at +8.9 meV per Eu with the full k-points, but isn't counted as the best other state. The list leaves out further states, from +20 up.", "Band gap (PBE): none, as the valence and conduction bands overlap, by at least 0.04 eV. The density of states at the Fermi level, averaged over about 0.1 eV, is 2.41 per eV per atom. Its spin polarisation is 100%, in favour of the majority spin. It is a half-metal: the minority spin has a gap of 4.96 eV, with the Fermi level 1.10 eV above the gap's lower edge. But PBE puts europium's filled 4f states too high, which often closes a gap, and makes what is said of the two spins unreliable. The electrons here nearly fill whole bands, so the real crystal may well be a semiconductor."], "on_the_method": {"caveats": ["A moment of about 6 μB marks Eu as trivalent, or nearly so. The real trivalent ion has no moment in its ground state, since its orbital moment, which is left out here, cancels its spin. PBE also puts its one empty majority-spin 4f level at or just above the Fermi level, which closes any real gap or makes it far too narrow.", "The density of states at the Fermi level, averaged over about 0.1 eV, is 2.41 per eV per atom. Its spin polarisation is 100%, in favour of the majority spin. It is a half-metal: the minority spin has a gap of 4.96 eV, with the Fermi level 1.10 eV above the gap's lower edge. But PBE puts europium's filled 4f states too high, which often closes a gap, and makes what is said of the two spins unreliable."]}}, "run_times": {"this_calculation": ["PBE single point, 7 runs (16 atoms, spin-polarised): from 8 s to 26 s (both of those: 90 k-points, light settings) on 4 vCPUs (AMD EPYC), summing to 1.7 min.", "PBE single point, 13 runs (spin-polarised): from 6 s (32 atoms, 48 k-points, light settings) to 63 s (16 atoms, 432 k-points) on 16 vCPUs, summing to 5.2 min.", "PBE relaxation, 2 runs (spin-polarised): 39 s (16 atoms, 200 k-points, 8 steps) and 85 s (64 atoms, 48 k-points, 9 steps) on 16 vCPUs.", "PBE single point with band energies, 2 runs (16 atoms, 432 k-points, spin-polarised): 13 s (bands at 45 k-points) and 19 s (bands at 206 k-points) on 16 vCPUs (AMD EPYC).", "Together these used 2.2 vCPU-hours."]}}